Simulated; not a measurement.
{"formula": "Tl3Y2BiS6", "space_group": "C2/m", "property": "orbital make-up of the electronic states", "method": {"name": "r²SCAN+rVV10, with Löwdin's projections of the states", "program": "our DFT code", "known_error": "In our tests on 61 crystals, our DFT code and VASP agreed within 0.05 eV on a centre and 1 point on a share nine times in ten, but another choice of orbitals often changes a share by 10 to 60% of itself, and typically moves a centre by 0.1 eV, or by 0.3 for an early metal's d and 0.7 for a metal's p."}, "notes": ["Our DFT code projects the states on free atoms' orbitals, made orthogonal by Löwdin's method, and our own script averages over energy, so counts and shares are approximate.", "A shell's centre is the mean energy of the middle 80% of its filled states, over all its element's atoms, and its marks are the means around their 10% and 90% points. Its count includes its share of the bonds, so a formally empty shell has one too.", "Energies are from the valence-band top, and states are counted down to −17 eV. A shell may have gaps between its marks, so its centre is a mean and needn't be a level. Weight in a distant band can pull a mark far out, and the centre too.", "The shares of the highest filled and the lowest empty state are means over any states that are degenerate with them. Those within 0.3 eV can differ, since a flatter band nearby can outweigh that state.", "The rest of the states lies in shells that aren't named, such as most elements' outer s, or in no orbital, as between the atoms. Most metals' empty p shells aren't projected on, so their neighbours' counts and shares take in part of that weight.", "The d shell of Y is wide enough to take in part of the neighbours' states, so its weight in the filled states can be too high.", "These states are calculated without spin–orbit coupling, which would split Bi 6p and Tl 6p.", "The remaining notes are on the crystal's structure and ground state.", "Without spin–orbit coupling, the gap in r²SCAN+rVV10 of a compound of Pb, Bi or Po can be far wider than the real one, as it is in PbTe and Bi₂Te₃.", "With spin–orbit coupling a gap in r²SCAN+rVV10 is usually too narrow, so it needn't be nearer the real one than the gap without."], "structure": {"cell": {"a": 6.983, "b": 12.097, "c": 7.778, "beta": 107.41}, "sites": [["Tl", "2a", 0, 0, 0], ["Tl", "4g", 0, 0.3342, 0], ["Y", "4h", 0, 0.1667, 0.5], ["Bi", "2d", 0, 0.5, 0.5], ["S", "4i", 0.2264, 0, 0.7031], ["S", "8j", 0.2386, 0.3293, 0.7036]], "relaxed_in": "r²SCAN+rVV10", "starting_structure": "a calculated one from the Alexandria database"}, "values": {"filled_shells": {"Tl 6s": {"electrons_per_atom": 1.9, "centre_eV": -4.56, "lower_mark_eV": -6.1, "upper_mark_eV": -1.2}, "Tl 6p": {"electrons_per_atom": 0.9, "centre_eV": null, "lower_mark_eV": null, "upper_mark_eV": -1.9}, "Y 4d": {"electrons_per_atom": 1.7, "centre_eV": null, "lower_mark_eV": null, "upper_mark_eV": -1.3}, "Bi 6s": {"electrons_per_atom": 2.0, "centre_eV": -10.23, "lower_mark_eV": -13.6, "upper_mark_eV": -2.6}, "Bi 6p": {"electrons_per_atom": 2.1, "centre_eV": null, "lower_mark_eV": null, "upper_mark_eV": -2.6}, "S 3p": {"electrons_per_atom": 4.7, "centre_eV": -2.54, "lower_mark_eV": -4.6, "upper_mark_eV": -1.2}}, "shares_within_0.3_eV_of_the_valence_band_top_percent": {"S 3p": 74, "Tl 6s": 20, "Y 4d": 2, "Tl 6p": 1, "the rest": 2}, "shares_within_0.3_eV_of_the_conduction_band_bottom_percent": {"Tl 6p": 54, "Bi 6p": 18, "S 3p": 8, "Y 4d": 4, "Tl 6s": 1, "the rest": 15}, "shares_of_the_highest_filled_state_percent": {"S 3p": 77, "Tl 6s": 20, "Bi 6p": 1, "the rest": 2}, "shares_of_the_lowest_empty_state_percent": {"Tl 6p": 54, "Bi 6p": 21, "S 3p": 6, "Y 4d": 3, "the rest": 16}}, "ground_state": {"method": "r²SCAN+rVV10", "program": "our DFT code", "energy_above_hull_meV_per_atom": 0, "magnetic_order": "none"}, "notes_on_the_results": {"notes": ["Part of Tl 6p lies far down, among the s bands, which pull its lower mark down to −12.7 eV, and can pull its centre too, which comes out at −5.02 eV, so neither is given as a value.", "Part of Y 4d lies far down, among the s bands, which pull its lower mark down to −12.4 eV, and can pull its centre too, which comes out at −3.92 eV, so neither is given as a value.", "Part of Bi 6p lies far down, among the s bands, which pull its lower mark down to −12.2 eV, and can pull its centre too, which comes out at −4.74 eV, so neither is given as a value."]}, "run_times": {"this_property": ["Our DFT code, r²SCAN+rVV10 single point with density of states (12 atoms, 100 k-points, 800-point k-mesh for the density of states): 60 s on 16 vCPUs (Intel Xeon)."]}}